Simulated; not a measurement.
{"formula": "Sr3Zn11", "space_group": "Immm", "property": "relaxed structure and formation energy", "method": {"name": "r²SCAN", "program": "dft", "known_error": "On alloys and other crystals with few anions or none in our tests, it missed measured formation enthalpies by 0.05 eV per atom and volumes by 1.5% on average. Its competing phases and elements may have used any of our builds. Put on one zero, their energies agreed within 0.13 meV per atom in nine of ten, but about one magnetic run in fifty ended in another state."}, "notes": ["A learned potential took the relaxation's first steps, and DFT finished it. No distortion of lower symmetry was looked for, except any that an order of spins or orbitals brings, so the crystal may be unstable against one.", "The hull is built from a list of measured and predicted phases of these elements, in the same method. Most of those were relaxed by a learned potential and then loosely by DFT, which in a few left the potential's cell as it was.", "The states at the Fermi level are averaged over about 0.1 eV.", "A label such as Sr1 counts that element's sites, in the structure's order.", "The formation energy is relative to fcc Sr (ferromagnetic in r²SCAN, unlike the real metal; the moments lower that metal by about 8 meV per Sr atom) and hcp Zn.", "Our list of phases has no other structure of this formula, so none was compared."], "structure": {"cell": {"a": 4.445, "b": 9.289, "c": 13.396}, "sites": [["Sr", "2a", 0, 0, 0], ["Sr", "4i", 0, 0, 0.2972], ["Zn", "2d", 0.5, 0, 0.5], ["Zn", "4h", 0, 0.1924, 0.5], ["Zn", "8l", 0, 0.2868, 0.1271], ["Zn", "8l", 0, 0.352, 0.3377]], "relaxed_in": "r²SCAN", "before_relaxation": {"source": "a calculated one from the Alexandria database", "space_group": "Immm", "cell": {"a": 4.51, "b": 9.343, "c": 13.63}, "sites": [["Sr", "2a", 0, 0, 0], ["Sr", "4i", 0, 0, 0.2982], ["Zn", "2d", 0.5, 0, 0.5], ["Zn", "4h", 0, 0.195, 0.5], ["Zn", "8l", 0, 0.2867, 0.1306], ["Zn", "8l", 0, 0.3547, 0.338]]}}, "values": {"formation_energy_eV_per_atom": -0.214, "energy_above_hull_meV_per_atom": 42, "cohesive_energy_eV_per_atom": 1.75, "band_gap_eV": 0.0, "states_at_fermi_level_per_eV_per_atom": 0.37, "unenhanced_sommerfeld_coefficient_mJ_per_K2_per_mol_of_atoms": 0.88, "density_g_per_cm3": 5.9, "volume_Å3_per_atom": 19.76, "magnetic_order": "none", "dimensions_of_bonding": 3, "is_polar": false, "nearest_neighbours_Å": {"Zn–Zn": 2.61, "Sr–Zn": 3.15}, "neighbours": {"Sr1": "16 Zn (4 at 3.16, 8 at 3.40 and 4 at 3.62 Å)", "Sr2": "16 Zn at 3.15 to 3.51 Å", "Zn1": "8 Zn (4 at 2.61 and 4 at 2.85 Å) and 4 Sr at 3.51 Å", "Zn2": "8 Zn (2 at 2.63, 4 at 2.81 and 2 at 2.85 Å) and 4 Sr (2 at 3.25 and 2 at 3.62 Å) [1 more Zn at 3.57 Å]", "Zn3": "6 Zn (3 at 2.61, 2 at 2.81 and 1 at 2.89 Å) and 4 Sr (2 at 3.15, 1 at 3.16 and 1 at 3.51 Å) [1 more Zn at 3.41 Å]", "Zn4": "5 Zn at 2.61 to 2.89 Å and 5 Sr (2 at 3.18, 1 at 3.31 and 2 at 3.40 Å)"}, "shortest_distances_of_other_pairs_Å": {"Sr–Sr": 3.98}, "lowest_mixture_of_other_formulas": [{"formula": "SrZn5", "space_group": "Pnma", "share_of_atoms": 0.714, "formation_energy_eV_per_atom": -0.26, "structure_is_from": "the Materials Project"}, {"formula": "SrZn2", "space_group": "Imma", "share_of_atoms": 0.286, "formation_energy_eV_per_atom": -0.246, "structure_is_from": "the Materials Project"}], "energy_above_that_mixture_meV_per_atom": 42}, "notes_on_the_results": {"notes": ["The relaxed crystal is itself among the listed phases, one built by analogy with a form of Yb₃Zn₁₁.", "No lower state came from starting with parallel spins."]}, "run_times": {"relaxation_and_ground_state": ["The learned potential PET-MAD, first guess at the structure, which DFT may not use (14 atoms): 18 s on 4 vCPUs (AMD EPYC).", "r²SCAN single point, 2 runs (14 atoms): 15 s (135 k-points, light settings) and 19 s (45 k-points, spin-polarised) on 4 vCPUs (AMD EPYC).", "r²SCAN single point, 3 runs (14 atoms): from 9 s (135 k-points, spin-polarised, light settings) to 13 s (324 k-points) on 16 vCPUs (AMD EPYC), summing to 31 s.", "r²SCAN relaxation, 2 runs (14 atoms): 16 s (135 k-points, 7 steps) and 19 s (324 k-points, 4 steps) on 16 vCPUs (AMD EPYC).", "r²SCAN single point with band energies (14 atoms, 189 k-points, bands at 135 k-points): 18 s on 16 vCPUs (AMD EPYC).", "Together these used 26 vCPU-minutes."]}}